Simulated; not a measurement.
{"formula": "RuTeSe", "space_group": "P2_13", "property": "band gap under pressure", "method": {"name": "r²SCAN, from cells of slightly less and more volume with the shape and atoms relaxed, at 0 K", "program": "dft", "known_error": "In our tests of r²SCAN on nine mostly stiff crystals without moments, the gap's dE/d ln V was on average 1.0 eV from the measured one and its dE/dP 7 meV per GPa, though a soft crystal's error per GPa can be many times that."}, "notes": ["The slopes leave out spin–orbit coupling, which can change them."], "caution": "Some of these results are doubtful; see the notes after them.", "values": {"gap_slope_with_pressure_meV_per_GPa": -10.1, "gap_slope_with_log_volume_eV": 1.33, "least_direct_gap_slope_with_log_volume_eV": 0.86, "hydrostatic_bulk_modulus_GPa": 131}, "structure": {"cell": {"a": 6.215}, "sites": [["Ru", "4a", 0.0057, 0.0057, 0.0057], ["Te", "4a", 0.376, 0.376, 0.376], ["Se", "4a", 0.6217, 0.6217, 0.6217]], "relaxed_in": "r²SCAN", "starting_structure": "a calculated one from the Materials Project"}, "ground_state": {"method": "r²SCAN", "program": "dft", "energy_above_hull_meV_per_atom": 16, "band_gap_eV": 0.56, "band_gap_with_spin_orbit_eV": 0.53, "magnetic_order": "none"}, "notes_on_the_results": {"notes": ["With 2% less and more volume (steps of 0.02 in ln V), and the shape and atoms relaxed, the pressure changes by +2.75 and −2.48 GPa, which is a bulk modulus of 131 GPa.", "The r²SCAN gap changes by −27 meV when squeezed and by +26 meV when stretched, so dE/d ln V is 1.33 eV and dE/dP is −10.1 meV per GPa.", "The least direct gap changes by −18 meV when squeezed and by +17 meV when stretched, so its dE/d ln V is 0.86 eV and its dE/dP is −6.5 meV per GPa.", "A slope of under 1 eV in the volume is within the method's error, so even its sign is unsure.", "The remaining notes are on the crystal's structure and ground state.", "Without spin–orbit coupling, a narrow gap in r²SCAN of a compound of Sb, Te, Hg or Tl can be too wide as well as too narrow."]}, "run_times": {"this_property": ["r²SCAN relaxation in a fixed cell, 3 runs (12 atoms, 250 k-points): from 18 s (1 step) to 33 s (4 steps) on 16 vCPUs (AMD EPYC), summing to 73 s.", "r²SCAN single point with band energies, 3 runs (12 atoms, 5×5×5 k-mesh, bands at 31 k-points): 22 to 26 s each on 4 vCPUs (AMD EPYC), summing to 71 s.", "Together these used 24 vCPU-minutes."]}}